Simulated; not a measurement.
{"formula": "Fr2AgPS4", "space_group": "P-1", "property": "electric field gradients and quadrupole couplings", "method": {"name": "r²SCAN+rVV10", "program": "dft", "known_error": "In our tests on 74 crystals, 83 quadrupole couplings of various elements lay typically 10% from the measured ones, and within 25% four times in five, though small ones can be far off."}, "notes": ["The gradients are for atoms at rest. Vzz is the tensor's principal value of largest size. A coupling is the size of eQVzz/h, for the isotope's tabulated quadrupole moment Q (Stone, IAEA, INDC(NDS)-0833, 2021). A site's number counts its element's sites in the structure's order.", "We haven't compared a gradient at Fr1 and Fr2 with measurement, so the known error doesn't cover it.", "The values leave out spin–orbit coupling.", "The remaining notes are on the crystal's structure and ground state.", "Nearly all the compounds of Fr from which the hull is built are copies of like elements' compounds, so a missing competing phase is likelier than usual.", "r²SCAN+rVV10 puts Cu's and Ag's filled d levels too high, so such a compound's gap is typically 0.6 to 1.1 eV too narrow, and can close."], "structure": {"cell": {"a": 6.719, "b": 7.188, "c": 10.982, "alpha": 74.69, "beta": 75.58, "gamma": 71.53}, "sites": [["Fr", "2i", 0.221, 0.2499, 0.0955], ["Fr", "2i", 0.2639, 0.0131, 0.6872], ["Ag", "2i", 0.1454, 0.5728, 0.5815], ["P", "2i", 0.3533, 0.6291, 0.2724], ["S", "2i", 0.2394, 0.739, 0.1054], ["S", "2i", 0.2514, 0.8408, 0.385], ["S", "2i", 0.257, 0.3767, 0.3778], ["S", "2i", 0.3174, 0.4559, 0.7714]], "relaxed_in": "r²SCAN+rVV10", "starting_structure": "a guess, made by putting other elements into another crystal's structure, with its cell estimated from like compounds, by learned potentials and a fit to DFT's volumes"}, "values": {"sites": {"Fr1": {"Vzz_1e21_V_per_m2": 24.7, "asymmetry": 0.08}, "Fr2": {"Vzz_1e21_V_per_m2": 21.4, "asymmetry": 0.43}, "Ag": {"Vzz_1e21_V_per_m2": 10.2, "asymmetry": 0.51}, "P": {"Vzz_1e21_V_per_m2": -1.01, "asymmetry": 0.78}, "S1": {"Vzz_1e21_V_per_m2": 19.4, "asymmetry": 0.07, "Vzz_axis": "towards a neighbouring P", "isotope": "33S", "quadrupole_coupling_size_MHz": 32.6, "highest_NQR_line_MHz": 16.3}, "S2": {"Vzz_1e21_V_per_m2": 18.3, "asymmetry": 0.36, "Vzz_axis": "towards a neighbouring P", "isotope": "33S", "quadrupole_coupling_size_MHz": 30.7, "highest_NQR_line_MHz": 15.7}, "S3": {"Vzz_1e21_V_per_m2": 17.5, "asymmetry": 0.13, "Vzz_axis": "towards a neighbouring P", "isotope": "33S", "quadrupole_coupling_size_MHz": 29.4, "highest_NQR_line_MHz": 14.8}, "S4": {"Vzz_1e21_V_per_m2": 18.0, "asymmetry": 0.3, "Vzz_axis": "towards a neighbouring P", "isotope": "33S", "quadrupole_coupling_size_MHz": 30.1, "highest_NQR_line_MHz": 15.3}}}, "ground_state": {"method": "r²SCAN+rVV10", "program": "dft", "energy_above_hull_meV_per_atom": 0, "magnetic_order": "none"}, "notes_on_the_results": {"notes": ["By Löwdin's projections, S1's p orbital along the axis of Vzz holds 1.21 electrons, and the two across it 1.81 each on average; S2's p orbital along the axis of Vzz holds 1.22 electrons, and the two across it 1.80 each on average; S4's p orbital along the axis of Vzz holds 1.23 electrons, and the two across it 1.79 each on average. These counts move charge from anions to cations, so they compare only between sites with like neighbours, and to about 0.03 electron. In our tests such counts followed large changes of a gradient, but not always those of about 10%."]}, "run_times": {"this_property": ["r²SCAN+rVV10 single point with electric field gradients (16 atoms, 90 k-points): 19 s on 16 vCPUs (AMD EPYC).", "r²SCAN+rVV10 single point (16 atoms, 90 k-points): 46 s on 16 vCPUs (Intel Xeon).", "Together these used 17 vCPU-minutes."]}}